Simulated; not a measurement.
{"formula": "PdPaS3", "space_group": "P2_1/c", "property": "orbital make-up of the electronic states", "method": {"name": "r²SCAN, with Löwdin's projections of the states", "program": "our DFT code", "known_error": "In our tests on 61 crystals, our DFT code and VASP agreed within 0.05 eV on a centre and 1 point on a share nine times in ten, but another choice of orbitals often changes a share by 10 to 60% of itself, and typically moves a centre by 0.1 eV, or by 0.3 for an early metal's d and 0.7 for a metal's p."}, "notes": ["Our DFT code projects the states on free atoms' orbitals, made orthogonal by Löwdin's method, and our own script averages over energy, so counts and shares are approximate.", "A shell's centre is the mean energy of the middle 80% of its filled states, over all its element's atoms, and its marks are the means around their 10% and 90% points. Its count includes its share of the bonds, so a formally empty shell has one too.", "Energies are from the valence-band top, and states are counted down to −12 eV, or −17 for Pa 6d and S 3p. A shell may have gaps between its marks, so its centre is a mean and needn't be a level. Weight in a distant band can pull a mark far out, and the centre too.", "In reality the 5f states of Pa are much changed by spin–orbit coupling and by correlation, which are left out, so their figures are only a rough guide.", "The shares of the highest filled and the lowest empty state are means over any states that are degenerate with them. Those within 0.3 eV can differ, since a flatter band nearby can outweigh that state.", "The rest of the states lies in shells that aren't named, such as most elements' outer s, or in no orbital, as between the atoms. Most metals' empty p shells aren't projected on, so their neighbours' counts and shares take in part of that weight.", "The d shell of Pa is wide enough to take in part of the neighbours' states, so its weight in the filled states can be too high.", "The remaining notes are on the crystal's structure and ground state.", "Few compounds of Pa have been made, so a missing competing phase is likelier than usual.", "r²SCAN can choose the wrong magnetic order, or give one to a crystal that really has none."], "caution": "The crystal's structure or ground state is in some doubt; see the notes after the results.", "values": {"filled_shells": {"Pd 4d": {"electrons_per_atom": 8.9, "centre_eV": -3.37, "lower_mark_eV": -5.5, "upper_mark_eV": -1.6}, "Pa 6d": {"electrons_per_atom": 2.6, "centre_eV": null, "lower_mark_eV": null, "upper_mark_eV": -2.2}, "Pa 5f": {"electrons_per_atom": 1.7, "centre_eV": -2.04, "lower_mark_eV": -4.3, "upper_mark_eV": -0.1}, "S 3p": {"electrons_per_atom": 4.3, "centre_eV": -3.7, "lower_mark_eV": -5.8, "upper_mark_eV": -1.6}}, "shares_within_0.3_eV_of_the_valence_band_top_percent": {"Pa 5f": 37, "S 3p": 29, "Pd 4d": 24, "Pa 6d": 5, "the rest": 5}, "shares_within_0.3_eV_of_the_conduction_band_bottom_percent": {"Pa 5f": 49, "Pd 4d": 20, "S 3p": 19, "Pa 6d": 6, "the rest": 5}, "shares_of_the_highest_filled_state_percent": {"Pa 5f": 41, "S 3p": 30, "Pd 4d": 21, "Pa 6d": 4, "the rest": 5}, "shares_of_the_lowest_empty_state_percent": {"Pa 5f": 50, "Pd 4d": 22, "S 3p": 15, "Pa 6d": 8, "the rest": 5}}, "structure": {"cell": {"a": 7.231, "b": 7.626, "c": 8.53, "beta": 108.35}, "sites": [["Pd", "4e", 0.0873, 0.1907, 0.4407], ["Pa", "4e", 0.2276, 0.625, 0.4201], ["S", "4e", 0.1118, 0.5663, 0.7003], ["S", "4e", 0.2335, 0.5666, 0.1062], ["S", "4e", 0.3971, 0.1835, 0.9973]], "relaxed_in": "r²SCAN", "starting_structure": "a calculated one from the Alexandria database"}, "ground_state": {"method": "r²SCAN", "program": "our DFT code", "energy_above_hull_meV_per_atom": 67, "magnetic_order": "antiferromagnetic"}, "notes_on_the_results": {"notes": ["Part of Pa 6d lies far down, among the s bands, which pull its lower mark down to −13.4 eV, and can pull its centre too, which comes out at −5.55 eV, so neither is given as a value.", "The remaining notes are on the crystal's structure and ground state.", "The ground state's band edges weren't searched for again with spin–orbit coupling, so its gap with that may be too wide.", "In r²SCAN, a gap as narrow as this crystal's is often half the real one, or less."]}, "run_times": {"this_property": ["Our DFT code, r²SCAN single point with density of states (40 atoms, 48 k-points, 224-point k-mesh for the density of states, spin-polarised): 39 min on 16 vCPUs (Intel Xeon)."]}}